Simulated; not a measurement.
{"formula": "Sc4ZrNi5", "space_group": "P4/mmm", "property": "electric field gradients and quadrupole couplings", "method": {"name": "r²SCAN", "program": "our DFT code", "known_error": "In our tests on 74 crystals, 83 quadrupole couplings of various elements lay typically 10% from the measured ones, and within 25% four times in five, though small ones can be far off."}, "notes": ["The gradients are for atoms at rest. Vzz is the tensor's principal value of largest size. A coupling is the size of eQVzz/h, for the isotope's tabulated quadrupole moment Q (Stone, IAEA, INDC(NDS)-0833, 2021). A site's number counts its element's sites in the structure's order."], "caution": "Some of these results are doubtful; see the notes after them.", "values": {"sites": {"Sc1": {"Vzz_1e21_V_per_m2": -0.34, "asymmetry": 0.0, "Vzz_axis": "along c", "isotope": "45Sc", "quadrupole_coupling_size_MHz": 1.8, "highest_NQR_line_MHz": 0.386}, "Sc2": {"Vzz_1e21_V_per_m2": 0.12, "asymmetry": 0.0, "Vzz_axis": "along c", "isotope": "45Sc", "quadrupole_coupling_size_MHz": 0.636, "highest_NQR_line_MHz": 0.136}, "Zr": {"Vzz_1e21_V_per_m2": 0.91, "asymmetry": 0.0, "isotope": "91Zr", "quadrupole_coupling_size_MHz": 3.88, "highest_NQR_line_MHz": 1.17}, "Ni1": {"Vzz_1e21_V_per_m2": null}, "Ni2": {"Vzz_1e21_V_per_m2": -0.63, "asymmetry": 0.0, "isotope": "61Ni", "quadrupole_coupling_size_MHz": 2.47, "highest_NQR_line_MHz": 1.24}, "Ni3": {"Vzz_1e21_V_per_m2": 0.24, "asymmetry": 0.0, "isotope": "61Ni", "quadrupole_coupling_size_MHz": 0.93, "highest_NQR_line_MHz": 0.465}}}, "structure": {"cell": {"a": 3.162, "c": 15.798}, "sites": [["Sc", "2g", 0, 0, 0.2037], ["Sc", "2g", 0, 0, 0.401], ["Zr", "1a", 0, 0, 0], ["Ni", "1d", 0.5, 0.5, 0.5], ["Ni", "2h", 0.5, 0.5, 0.0964], ["Ni", "2h", 0.5, 0.5, 0.3017]], "relaxed_in": "r²SCAN", "starting_structure": "a calculated one from the Alexandria database"}, "ground_state": {"method": "r²SCAN", "program": "our DFT code", "energy_above_hull_meV_per_atom": 28, "magnetic_order": "none"}, "notes_on_the_results": {"notes": ["In 10²¹ V/m², Vzz comes out as −0.1 (asymmetry 0.00) at Ni1. That isn't given as a value, since it changes much with the k-points.", "At Sc1, a coarser mesh of k-points changes the gradient by 5%.", "At Sc2, a coarser mesh of k-points changes the gradient by 12%.", "The gradient at Ni2 and Ni3 is less sure than the known error says. In our repeats of gradients over 0.3 × 10²¹ V/m² that passed our other checks, our DFT code's and VASP's sizes differed by over a quarter at 17 of 48 sites of Ni and 12 of 44 of Ir, against 4% of all others.", "At Zr, Ni2 and Ni3, a coarser mesh of k-points may change the gradient by up to a quarter, or by 0.04 × 10²¹ V/m² where it is small."]}, "run_times": {"this_property": ["Our DFT code, r²SCAN single point with electric field gradients (10 atoms, 2,592 k-points): 24 s on 16 vCPUs (AMD EPYC).", "Our DFT code, r²SCAN single point with electric field gradients (10 atoms, 1,176 k-points): 38 s on 4 vCPUs (AMD EPYC).", "Together these used 8.9 vCPU-minutes."]}}